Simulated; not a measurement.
{"formula": "RbLiMnCl4", "space_group": "P2_1/m", "property": "electric field gradients and quadrupole couplings", "method": {"name": "r²SCAN+U+rVV10 (U = 1.7 eV on Mn)", "program": "dft", "known_error": "In our tests on 74 crystals, none a known magnet or with a U, 83 quadrupole couplings lay typically 10% from the measured ones, but small ones can be far off, and in four salts with nearly degenerate d orbitals Fe's Mössbauer splittings were mostly 1.6 to 3 times too large."}, "notes": ["The gradients are for atoms at rest. Vzz is the tensor's principal value of largest size. A coupling is the size of eQVzz/h, for the isotope's tabulated quadrupole moment Q (Stone, IAEA, INDC(NDS)-0833, 2021). A site's number counts its element's sites in the structure's order.", "The gradients are those of the magnetic state, whose order, uneven filling of the orbitals or slight distortion can give a site a gradient or an asymmetry that the structure's symmetry forbids. Where it makes a site's atoms differ, the largest is given. An NQR line leaves out the hyperfine field of that order, which would split it.", "The remaining notes are on the crystal's structure and ground state.", "In our tests on five chlorides and bromides, the gap in r²SCAN with a U was up to 1.5 eV too narrow.", "r²SCAN+U+rVV10 can choose the wrong magnetic order, or give one to a crystal that really has none."], "caution": "Some of these results are doubtful; see the notes after them.", "values": {"sites": {"Rb": {"Vzz_1e21_V_per_m2": -2.47, "asymmetry": 0.41, "isotope": "87Rb", "quadrupole_coupling_size_MHz": 7.98, "highest_NQR_line_MHz": 4.1}, "Li": {"Vzz_1e21_V_per_m2": 0.043, "asymmetry": 0.72, "isotope": "7Li", "quadrupole_coupling_size_MHz": 0.042, "highest_NQR_line_MHz": 0.023}, "Mn": {"Vzz_1e21_V_per_m2": -5.35, "asymmetry": 0.18, "isotope": "55Mn", "quadrupole_coupling_size_MHz": 42.7, "highest_NQR_line_MHz": 12.7}, "Cl1": {"Vzz_1e21_V_per_m2": 7.02, "asymmetry": 0.44, "Vzz_axis": "towards a neighbouring Mn", "isotope": "35Cl", "quadrupole_coupling_size_MHz": 13.9, "highest_NQR_line_MHz": 7.15}, "Cl2": {"Vzz_1e21_V_per_m2": 3.47, "asymmetry": 0.73, "Vzz_axis": "at 79° to its shortest bond (to Li)", "isotope": "35Cl", "quadrupole_coupling_size_MHz": 6.85, "highest_NQR_line_MHz": 3.72}, "Cl3": {"Vzz_1e21_V_per_m2": 2.83, "asymmetry": 0.86, "Vzz_axis": "at 82° to its shortest bond (to Li)", "isotope": "35Cl", "quadrupole_coupling_size_MHz": 5.59, "highest_NQR_line_MHz": 3.12}}}, "structure": {"cell": {"a": 6.242, "b": 6.744, "c": 8.171, "beta": 98.8}, "sites": [["Rb", "2e", 0.2093, 0.25, 0.0623], ["Li", "2e", 0.3569, 0.25, 0.6728], ["Mn", "2e", 0.8336, 0.25, 0.5575], ["Cl", "2e", 0.4627, 0.25, 0.4225], ["Cl", "2e", 0.6767, 0.25, 0.8508], ["Cl", "4f", 0.0981, -0.0009, 0.6975]], "relaxed_in": "r²SCAN+U+rVV10 (U = 1.7 eV on Mn)", "starting_structure": "a calculated one from the Alexandria database"}, "ground_state": {"method": "r²SCAN+U+rVV10", "program": "dft", "energy_above_hull_meV_per_atom": 82, "magnetic_order": "antiferromagnetic"}, "notes_on_the_results": {"notes": ["By Löwdin's projections, Cl1's p orbital along the axis of Vzz holds 1.84 electrons, and the two across it 1.94 each on average; Cl2's p orbital along the axis of Vzz holds 1.89 electrons, and the two across it 1.94 each on average; Cl3's p orbital along the axis of Vzz holds 1.86 electrons, and the two across it 1.92 each on average. These counts move charge from anions to cations, so they compare only between sites with like neighbours, and to about 0.03 electron. In our tests an imbalance of under 0.2 electron followed the gradient poorly.", "Where the asymmetry is near 1, Vzz's sign and axis say little.", "The remaining notes are on the crystal's structure and ground state.", "The crystal's relaxation moved far from the starting structure."]}, "run_times": {"this_property": ["r²SCAN+U+rVV10 single point with electric field gradients (14 atoms, 120 k-points, spin-polarised): 44 s on 16 vCPUs (Intel Xeon).", "r²SCAN+U+rVV10 single point (14 atoms, 120 k-points, spin-polarised): 72 s on 16 vCPUs (Intel Xeon).", "Together these used 31 vCPU-minutes."]}}